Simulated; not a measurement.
{"formula": "LaHfNbO6", "space_group": "P-31c", "property": "phonon spectrum", "method": {"name": "harmonic phonons by finite displacements in r²SCAN", "program": "The DFT code for the forces and phonopy 4.13 for the interpolation, with our own scripts for the force constants and sums", "known_error": "In our tests of r²SCAN on insulators without moments, the highest optical frequency at Γ, without any longitudinal shift, was typically 1.3% from the measured one (91 crystals) and the entropy at 298 K 1.2% (62), with nine in ten within about 6 and 4%, but one soft polar mode was 30% too low."}, "notes": ["The force constants are from frozen waves at 4 distinct wavevectors, on a superlattice that is at least 10 Å across.", "The LO–TO splitting is from Born charges and ε∞ found by perturbation theory with r²SCAN.", "The sums over the modes are given whether or not the crystal survives to each temperature, and leave out anharmonicity and thermal expansion.", "An instability between the calculated wavevectors could be missed, as could a weak one to a uniform strain.", "The Debye temperature is that of a Debye spectrum with the same mean frequency, and can lie far from the usual one, which rests on the sound waves.", "The dispersion's lines are in the reciprocal axes of the conventional cell, and run from Γ up to the wave that doubles the primitive cell. A point with * is interpolated, which is least sure for the lowest branches, and can make a real mode imaginary. At ζ = 0 the longitudinal modes have their shift for that direction.", "The values leave out spin–orbit coupling.", "The remaining notes are on the crystal's structure and ground state.", "In a wide-gap oxide of Ti, V, Nb, Ta, Mo or W, the gap in r²SCAN is typically 0 to 15% below the measured edge of absorption, by our tests."], "structure": {"cell": {"a": 5.392, "c": 10.233}, "sites": [["La", "2b", 0, 0, 0], ["Hf", "2c", "1/3", "2/3", 0.25], ["Nb", "2d", "2/3", "1/3", 0.25], ["O", "12i", 0.0117, 0.3742, 0.6424]], "relaxed_in": "r²SCAN", "starting_structure": "a calculated one from the Alexandria database"}, "values": {"has_imaginary_modes": false, "highest_frequency_cm-1": 728, "optical_frequencies_at_gamma_cm-1": [66, 69, 77, 77, 90, 90, 114, 116, 119, 119, 168, 168, 175, 206, 206, 237, 237, 243, 249, 249, 272, 288, 304, 304, 311, 311, 316, 390, 390, 421, 421, 447, 449, 458, 470, 470, 479, 479, 490, 490, 495, 495, 553, 553, 572, 572, 665, 665, 680, 718, 719], "frequencies_at_zone_boundary_cm-1": {"M": [14, 59, 62, 63, 80, 90, 95, 96, 112, 119, 127, 134, 160, 173, 177, 180, 186, 204, 213, 225, 240, 246, 261, 262, 279, 280, 298, 305, 345, 361, 406, 411, 433, 439, 446, 447, 461, 464, 474, 480, 497, 511, 520, 526, 533, 533, 554, 562, 648, 652, 683, 687, 723, 723], "A": [45, 45, 45, 45, 64, 64, 82, 82, 109, 109, 109, 109, 170, 170, 187, 187, 187, 187, 244, 244, 244, 244, 259, 259, 307, 307, 307, 307, 307, 307, 406, 406, 406, 406, 450, 450, 474, 474, 474, 474, 492, 492, 492, 492, 564, 564, 564, 564, 665, 665, 680, 680, 719, 719], "L": [54, 54, 61, 61, 78, 78, 100, 100, 117, 117, 126, 126, 167, 167, 170, 170, 201, 201, 221, 221, 249, 249, 253, 253, 281, 281, 302, 302, 353, 353, 412, 412, 434, 434, 446, 446, 461, 461, 487, 487, 502, 502, 508, 508, 541, 541, 558, 558, 649, 649, 685, 685, 722, 722]}, "dispersion_cm-1": {"(ζ, 0, 0)": {"ζ = 0": [0, 0, 0, 66, 69, 77, 77, 90, 93, 114, 116, 119, 135, 168, 169, 175, 206, 206, 237, 243, 249, 249, 272, 281, 288, 304, 311, 311, 316, 329, 390, 421, 421, 447, 449, 458, 469, 470, 479, 479, 489, 490, 495, 495, 552, 553, 572, 572, 665, 665, 681, 700, 718, 719], "ζ = 1/4*": [38, 50, 57, 71, 72, 88, 98, 102, 105, 111, 116, 120, 129, 156, 172, 179, 185, 207, 227, 241, 254, 262, 264, 274, 281, 290, 302, 310, 337, 346, 395, 421, 435, 436, 443, 449, 467, 473, 477, 483, 492, 499, 502, 505, 534, 543, 568, 568, 661, 669, 669, 695, 718, 725], "ζ = 1/2": [14, 59, 62, 63, 80, 90, 95, 96, 112, 119, 127, 134, 160, 173, 177, 180, 186, 204, 213, 225, 240, 246, 261, 262, 279, 280, 298, 305, 345, 361, 406, 411, 433, 439, 446, 447, 461, 464, 474, 480, 497, 511, 520, 526, 533, 533, 554, 562, 648, 652, 683, 687, 723, 723]}, "(ζ, ζ, 0)": {"ζ = 0": [0, 0, 0, 66, 69, 77, 77, 90, 93, 114, 116, 119, 135, 168, 169, 175, 206, 206, 237, 243, 249, 249, 272, 281, 288, 304, 311, 311, 316, 329, 390, 421, 421, 447, 449, 458, 469, 470, 479, 479, 489, 490, 495, 495, 552, 553, 572, 572, 665, 665, 681, 700, 718, 719], "ζ = 1/3*": [57, 57, 72, 72, 88, 88, 100, 100, 110, 118, 121, 121, 175, 178, 179, 179, 197, 197, 228, 228, 256, 256, 262, 262, 278, 286, 286, 291, 350, 363, 395, 400, 428, 428, 446, 446, 460, 474, 480, 480, 482, 500, 500, 532, 537, 537, 568, 568, 638, 650, 685, 685, 725, 725], "ζ = 1/2": [14, 59, 62, 63, 80, 90, 95, 96, 112, 119, 127, 134, 160, 173, 177, 180, 186, 204, 213, 225, 240, 246, 261, 262, 279, 280, 298, 305, 345, 361, 406, 411, 433, 439, 446, 447, 461, 464, 474, 480, 497, 511, 520, 526, 533, 533, 554, 562, 648, 652, 683, 687, 723, 723]}, "(0, 0, ζ)": {"ζ = 0": [0, 0, 0, 66, 76, 77, 77, 90, 90, 114, 119, 119, 158, 168, 168, 175, 206, 206, 237, 237, 249, 249, 259, 272, 288, 304, 304, 311, 311, 316, 390, 390, 421, 421, 447, 454, 470, 470, 479, 479, 490, 490, 495, 495, 553, 553, 572, 572, 665, 665, 680, 681, 718, 719], "ζ = 1/4*": [23, 23, 38, 65, 65, 67, 76, 99, 99, 104, 116, 116, 162, 174, 174, 175, 200, 200, 239, 239, 248, 248, 258, 265, 297, 305, 305, 310, 310, 314, 395, 395, 417, 417, 448, 453, 471, 471, 477, 477, 490, 490, 494, 494, 557, 557, 570, 570, 665, 665, 680, 680, 719, 719], "ζ = 1/2": [45, 45, 45, 45, 64, 64, 82, 82, 109, 109, 109, 109, 170, 170, 187, 187, 187, 187, 244, 244, 244, 244, 259, 259, 307, 307, 307, 307, 307, 307, 406, 406, 406, 406, 450, 450, 474, 474, 474, 474, 492, 492, 492, 492, 564, 564, 564, 564, 665, 665, 680, 680, 719, 719]}}, "density_of_states": {"bin_width_cm-1": 40, "percent_of_modes": [1, 9, 9, 5, 8, 4, 10, 6, 3, 1, 7, 9, 9, 6, 2, 0, 4, 3, 3]}, "mean_frequency_cm-1": 338, "mean_frequency_by_element_cm-1": {"La": 111, "Hf": 152, "Nb": 248, "O": 423}, "debye_temperature_of_the_mean_frequency_K": 649, "widest_gap_cm-1": 42, "branch_groups": [{"branches": 30, "range_cm-1": [0, 365], "kinetic_energy_percent": {"O": 45, "La": 20, "Hf": 19, "Nb": 17}}, {"branches": 18, "range_cm-1": [390, 573], "kinetic_energy_percent": {"O": 94}}, {"branches": 4, "range_cm-1": [615, 700], "kinetic_energy_percent": {"O": 94}}, {"branches": 2, "range_cm-1": [717, 728], "kinetic_energy_percent": {"O": 99}}], "zero_point_energy_meV_per_atom": 62.9, "vibrational_free_energy_meV_per_atom": {"50 K": 63, "100 K": 60, "200 K": 49, "298 K": 31, "600 K": -63, "1000 K": -243}, "vibrational_entropy_J_per_K_mol_atoms": {"50 K": 2.2, "100 K": 6.4, "200 K": 14.7, "298 K": 21.7, "600 K": 36.9, "1000 K": 49.1}, "isochoric_heat_capacity_J_per_K_mol_atoms": {"50 K": 4.0, "100 K": 8.6, "200 K": 15.6, "298 K": 19.4, "600 K": 23.2, "1000 K": 24.3}, "isochoric_specific_heat_at_298_K_J_per_g_K": 0.345, "mean_on_site_force_constant_N_per_m": {"La": 136, "Hf": 381, "Nb": 456, "O": 196}, "rms_displacement_along_one_axis_at_298_K_Å": {"La": 0.09, "Hf": 0.075, "Nb": 0.073, "O": 0.09}, "rms_displacement_along_one_axis_at_0_K_Å": {"La": 0.037, "Hf": 0.031, "Nb": 0.034, "O": 0.057}, "rms_displacement_by_axis_at_298_K_Å": {"La": {"c": 0.071, "perpendicular to c": 0.097}, "Hf": {"c": 0.091, "perpendicular to c": 0.066}, "Nb": {"c": 0.087, "perpendicular to c": 0.066}, "O": {"c": 0.092, "perpendicular to c": 0.089}}}, "ground_state": {"method": "r²SCAN", "program": "dft", "energy_above_hull_meV_per_atom": 69, "magnetic_order": "none"}, "notes_on_the_results": {"notes": ["The optical frequencies at Γ are without the shift of the longitudinal modes, which takes none above the highest.", "The zone's boundary is listed only where a wave doubles the cell. The softest mode there has 59% of its kinetic energy on La, 22% on Hf and 10% on Nb. La moves furthest."]}, "run_times": {"this_property": ["r²SCAN single point (18 atoms, 96 k-points): 34 s on 4 vCPUs (Intel Xeon).", "r²SCAN single point, 47 runs: from 9 s (18 atoms, 96 k-points) to 72 s (36 atoms, 48 k-points) on 16 vCPUs, summing to 23 min.", "r²SCAN DFPT permittivity and Born charges with their ground state (18 atoms, 48 k-points, further k-points of its own for the field's response): 14 s on 16 vCPUs (Intel Xeon).", "phonopy, phonon spectrum and thermal properties from given force constants (18 atoms): 5 s on 4 vCPUs (AMD EPYC).", "phonopy, phonon density of states from given force constants (18 atoms): 2 s on 4 vCPUs (AMD EPYC).", "phonopy, phonon dispersion from given force constants (18 atoms): 1 s on 4 vCPUs (AMD EPYC).", "Together these used 6.3 vCPU-hours."]}}